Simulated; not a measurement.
{"formula": "Sn2Sb2Te5", "space_group": "P-3m1", "property": "Mössbauer parameters", "of": {"nucleus": "121Sb"}, "method": {"name": "r²SCAN+rVV10", "program": "dft", "known_error": "In our tests its isomer shifts missed 16 measured ones by 0.5 mm/s on average, and its quadrupole couplings missed 83 measured ones of various elements, three of them Sb's, by 10% in the median."}, "notes": ["The parameters are for atoms at rest. Velocities are for the γ ray of 37.13 keV. The coupling is eQVzz, for the ground level's tabulated quadrupole moment Q of −543 mb (Stone, IAEA, INDC(NDS)-0833, 2021).", "The isomer shift is against InSb, from the density at the nucleus by a straight line that is fitted to the measured shifts of 16 sites. In our tests that line put InSb itself at +0.47 mm/s, and not at zero. How well it ranks similar crystals hasn't been tested.", "Spin–orbit coupling is left out, which can move the gradients at and beside Sn, Sb and Te. In our tests it moved some heavy elements' by next to nothing, and Bi's in Bi₂Se₃ by over half."], "caution": "The crystal's structure or ground state is in some doubt; see the notes after the results.", "values": {"sites": {"Sb": {"isomer_shift_mm_per_s": -5.86, "quadrupole_coupling_mm_per_s": -0.56, "Vzz_1e21_V_per_m2": 1.27, "asymmetry": 0, "Vzz_axis": "along c"}}}, "structure": {"cell": {"a": 4.338, "c": 18.012}, "sites": [["Sn", "2c", 0, 0, 0.3293], ["Sb", "2d", "1/3", "2/3", 0.1075], ["Te", "1a", 0, 0, 0], ["Te", "2d", "1/3", "2/3", 0.4164], ["Te", "2d", "1/3", "2/3", 0.7983]], "relaxed_in": "r²SCAN+rVV10", "starting_structure": "a calculated one from the Alexandria database"}, "ground_state": {"method": "r²SCAN+rVV10", "program": "dft", "energy_above_hull_meV_per_atom": 16, "magnetic_order": "none"}, "notes_on_the_results": {"notes": ["By Löwdin's projections, Sb's valence shell holds 1.92 s and 2.83 p electrons, of which the p orbital along the axis of Vzz holds 0.94 electrons, and the two across it 0.95 each on average. These counts move charge from anions to cations, so they compare only between sites with like neighbours, and to about 0.03 electron. In our tests an imbalance of under 0.2 electron followed the gradient poorly. In a few test crystals an s electron was worth about −19 mm/s of shift, and a p electron +1.", "The remaining notes are on the crystal's structure and ground state.", "The ground state's bands, in r²SCAN+rVV10, touch or overlap only slightly, and that functional can close a real gap.", "Spin–orbit coupling takes the ground state's density of states at the Fermi level from 0.07 to 0.03 per eV per atom."]}, "run_times": {"this_property": ["r²SCAN+rVV10 single point with electric field gradients, 2 runs (9 atoms): 15 s (900 k-points) and 26 s (1,815 k-points) on 16 vCPUs (AMD EPYC).", "r²SCAN+rVV10 single point (9 atoms, 441 k-points): 15 s on 16 vCPUs (AMD EPYC).", "Together these used 15 vCPU-minutes."]}}